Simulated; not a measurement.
{"formula": "ScGa(BO3)2", "space_group": "R-3", "property": "lattice thermal conductivity", "of": {"temperature_K": 300}, "method": {"name": "the phonons' Boltzmann equation with three-phonon, four-phonon and isotope scattering, and wave-like tunnelling between branches, on forces from r²SCAN", "program": "The DFT code, phono3py 4.13 and FourPhonon 1.3, with our own scripts for the force constants", "known_error": "In our test of r²SCAN near 300 K on 44 crystals that are bonded in three dimensions, it lay typically 13% above single crystals' measured values and 50% above polycrystals', and one in ten was off by a factor of 2."}, "notes": ["The crystal is taken as perfectly ordered, and any mixing of its elements on one kind of site, as in a solid solution, would usually lower the conductivity, and greatly if their masses differ widely.", "The conductivity is a mean over directions, for the perfect lattice as it is at 0 K, whether or not that survives to this temperature.", "The force constants were fitted to the forces in 142 randomly displaced supercells, with Born charges found by perturbation theory with r²SCAN.", "The strongest bonds set the cubic forces' share, which says little of a loosely held atom.", "The carriers' medians are weighted by the heat that each mode carries, and that of the free path needn't be the product of the other two. These medians follow whichever modes still carry the heat, so more scattering can raise them.", "Branches are counted from the lowest at each wavevector.", "The phonons' mesh has 1,089 wavevectors, and a listed mode's share of the heat is that of all its equivalent wavevectors together. The modes nearest Γ also stand for the longer waves that the mesh misses, so their shares, and those of the lowest frequencies, depend on the mesh.", "Tunnelling between branches is in the conductivity, and is left out of the shares of the heat and of the medians.", "The grains' walls are taken to scatter every phonon. The values by axis within one grain have the bulk crystal's tunnelling.", "Wavevectors q are in the reciprocal axes of the conventional cell.", "The remaining notes are on the crystal's structure and ground state.", "The gap in r²SCAN is typically 20 to 30% too narrow, by our tests."], "structure": {"cell": {"a": 4.659, "c": 14.808}, "sites": [["Sc", "3a", 0, 0, 0], ["Ga", "3b", 0, 0, 0.5], ["B", "6c", 0, 0, 0.2442], ["O", "18f", 0.0129, 0.3018, 0.2461]], "relaxed_in": "r²SCAN", "starting_structure": "a calculated one, made by putting other elements into a structure from the Materials Project or the Crystallography Open Database and relaxing it with the learned potential PET-OMat"}, "values": {"conductivity_W_per_m_K": 14, "conductivity_by_axis_W_per_m_K": {"a": 15, "b": 15, "c": 13}, "isotopically_pure_conductivity_W_per_m_K": 15, "conductivity_in_100_nm_grains_W_per_m_K": 9.3, "conductivity_by_axis_within_one_100_nm_grain_W_per_m_K": {"a": 10, "b": 10, "c": 7.3}, "frequency_below_which_heat_is_carried_in_100_nm_grains_cm-1": {"50%": 136, "90%": 300}, "percent_of_heat_by_the_lowest_three_branches_in_100_nm_grains": 69, "lattice_thermal_diffusivity_mm2_per_s": 5.2, "isochoric_heat_capacity_MJ_per_m3_K": 2.75, "heat_carriers": {"median_free_path_nm": 41, "median_speed_km_per_s": 4.5, "median_lifetime_ps": 7.9, "percent_of_heat_capacity_that_carries_half_the_heat": 1.2}, "frequency_below_which_heat_is_carried_cm-1": {"50%": 111, "90%": 267}, "percent_of_heat_by_frequency_cm-1": {"0 to 50": 9, "50 to 100": 37, "100 to 150": 25, "150 to 200": 11, "200 to 250": 7, "250 to 300": 5, "300 to 350": 4, "over 350": 3}, "percent_of_heat_by_branch": {"1": 25, "2": 28, "3": 27, "4": 4, "5": 3, "6": 1, "7 to 30": 12}, "modes_that_carry_the_most_heat": [{"branch": 3, "at": "q = (1/11, 0, 0)", "equivalent_wavevectors": 6, "frequency_cm-1": 73, "speed_km_per_s": 9.6, "lifetime_ps": 19, "percent_of_heat": 5.1}, {"branch": 3, "at": "q = (0, 0, 1/3)", "equivalent_wavevectors": 2, "frequency_cm-1": 58, "speed_km_per_s": 7.6, "lifetime_ps": 76, "percent_of_heat": 4.9}, {"branch": 2, "at": "q = (1/11, 0, 0)", "equivalent_wavevectors": 6, "frequency_cm-1": 42, "speed_km_per_s": 5.8, "lifetime_ps": 45, "percent_of_heat": 4.5}, {"branch": 2, "at": "q = (1/11, 0, 1/3)", "equivalent_wavevectors": 6, "frequency_cm-1": 50, "speed_km_per_s": 4.8, "lifetime_ps": 55, "percent_of_heat": 3.4}, {"branch": 3, "at": "q = (0, 1/11, 1/3)", "equivalent_wavevectors": 6, "frequency_cm-1": 87, "speed_km_per_s": 8.2, "lifetime_ps": 15, "percent_of_heat": 2.6}, {"branch": 1, "at": "q = (0, 1/11, 1/3)", "equivalent_wavevectors": 6, "frequency_cm-1": 52, "speed_km_per_s": 4.9, "lifetime_ps": 39, "percent_of_heat": 2.5}, {"branch": 1, "at": "q = (1/11, 0, 1/3)", "equivalent_wavevectors": 6, "frequency_cm-1": 46, "speed_km_per_s": 4.6, "lifetime_ps": 34, "percent_of_heat": 1.9}, {"branch": 3, "at": "q = (1/11, 0, 1/3)", "equivalent_wavevectors": 6, "frequency_cm-1": 94, "speed_km_per_s": 8.8, "lifetime_ps": 9.3, "percent_of_heat": 1.9}], "heat_capacity_weighted_anharmonic_linewidth_percent_of_frequency": 1.1, "cubic_forces_at_classical_thermal_displacements_percent_of_harmonic": 13, "four_phonon_percent_of_heat_carrying_phonons_scattering": 3, "tunnelling_percent_of_conductivity": 2}, "ground_state": {"method": "r²SCAN", "program": "dft", "energy_above_hull_meV_per_atom": 0, "magnetic_order": "none"}, "notes_on_the_results": {"notes": ["The conductivity would be 3% higher without four-phonon scattering, and 1% higher in the relaxation-time approximation.", "Our own correction for the longest sound waves, which phono3py's mesh samples poorly, gives 13% of the conductivity.", "Tunnelling isn't calculated again for the mean values without four-phonon scattering, with one isotope of each element and in grains, but is held at 0.35 W/(m K).", "By the fitted force constants, the lowest optical mode at Γ is 212 cm⁻¹, with 41% of its kinetic energy on O, 40% on Sc and 18% on Ga; and the lowest mode of the waves that double the cell, at q = (0, 1/2, 1), is 126 cm⁻¹, with 50% of its kinetic energy on Ga, 30% on Sc and 17% on O.", "A separate calculation of its harmonic spectrum, by frozen waves, found no imaginary mode at its own wavevectors."]}, "run_times": {"this_property": ["Drawing of randomly displaced supercells: 2 s on 4 vCPUs (AMD EPYC).", "r²SCAN single point, 146 runs: from 8 s (30 atoms, 9 k-points) to 26 s (50 atoms, 12 k-points) on 4 vCPUs, summing to 39 min.", "r²SCAN DFPT permittivity and Born charges with their ground state (10 atoms, 100 k-points, further k-points of its own for the field's response): 7 s on 16 vCPUs (AMD EPYC).", "phono3py and FourPhonon, phonon Boltzmann transport with three-phonon scattering and randomly sampled four-phonon processes, after a fit of force constants to given forces (10 atoms, 1,089 three-phonon q-points): 3.8 min on 16 vCPUs (AMD EPYC).", "Together these used 3.6 vCPU-hours."]}}